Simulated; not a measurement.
{"formula": "Sr2AlO4", "space_group": "I4/mmm", "property": "phonon spectrum", "method": {"name": "harmonic phonons by finite displacements in r²SCAN", "program": "The DFT code for the forces and phonopy 4.13 for the interpolation, with our own scripts for the force constants and sums", "known_error": "In our tests on crystals that r²SCAN makes magnetic metals, the highest optical frequency at Γ, without any longitudinal shift, was typically 4% from the measured one and at worst 19% (12 crystals), but it gave a stable ferromagnet (hcp Co) a large imaginary mode in two programs."}, "notes": ["The force constants are from frozen waves at 10 distinct wavevectors, on a superlattice that is at least 10 Å across.", "The electrons are smeared by 0.15 eV, which weakens any anomaly that comes from the Fermi surface.", "The sums over the modes are given whether or not the crystal survives to each temperature, and leave out anharmonicity, thermal expansion, the electrons' part and the spins' part.", "The k-points can move a metal's low modes far: in our tests a denser mesh raised one by half in one metal, and made a large imaginary one real in another.", "The spectrum is that of this magnetic state, and weak moments that the real metal lacks could hide an instability.", "An instability that the Fermi surface causes between the calculated wavevectors could be missed, as could a weak one to a uniform strain.", "The Debye temperature is that of a Debye spectrum with the same mean frequency, and can lie far from the usual one, which rests on the sound waves.", "The dispersion's lines are in the reciprocal axes of the conventional cell, and run from Γ up to the wave that doubles the primitive cell. A point with * is interpolated, which is least sure for the lowest branches, and can make a real mode imaginary.", "Wavevectors q are in the reciprocal axes of the conventional cell.", "The remaining notes are on the crystal's structure and ground state.", "r²SCAN can give a metal moments that are too large, or that the real one lacks, and can choose the wrong order."], "caution": "Some of these results are doubtful; see the notes after them.", "values": {"has_imaginary_modes": false, "highest_frequency_cm-1": 665, "optical_frequencies_at_gamma_cm-1": [128, 128, 192, 206, 206, 240, 258, 258, 305, 305, 320, 423, 427, 427, 473, 493, 617, 617], "frequencies_at_zone_boundary_cm-1": {"q = (1/2, 1/2, 0)": [63, 146, 146, 155, 162, 173, 173, 199, 231, 231, 245, 262, 349, 353, 397, 422, 424, 425, 478, 515, 665], "q = (0, 0, 1)": [73, 73, 102, 102, 145, 149, 205, 205, 246, 246, 259, 320, 320, 330, 375, 411, 426, 426, 516, 616, 616], "q = (1/2, 0, 1/2)": [117, 119, 123, 130, 155, 156, 218, 222, 225, 255, 276, 349, 380, 382, 390, 400, 419, 461, 498, 570, 599]}, "dispersion_cm-1": {"(ζ, 0, 0)": {"ζ = 0": [0, 0, 0, 128, 128, 192, 206, 206, 240, 258, 258, 305, 305, 320, 423, 427, 427, 473, 493, 617, 617], "ζ = 1/4*": [76, 85, 107, 125, 136, 177, 215, 226, 236, 253, 269, 296, 335, 362, 413, 420, 428, 453, 496, 601, 609], "ζ = 1/2": [117, 119, 125, 127, 151, 161, 211, 225, 232, 251, 276, 346, 379, 382, 398, 400, 425, 447, 502, 569, 599], "ζ = 3/4*": [106, 107, 107, 109, 151, 157, 205, 214, 262, 263, 265, 301, 348, 371, 392, 421, 422, 425, 509, 591, 609], "ζ = 1": [73, 73, 102, 102, 145, 149, 205, 205, 246, 246, 259, 320, 320, 330, 375, 411, 426, 426, 516, 616, 616]}, "(ζ, ζ, 0)": {"ζ = 0": [0, 0, 0, 128, 128, 192, 206, 206, 240, 258, 258, 305, 305, 320, 423, 427, 427, 473, 493, 617, 617], "ζ = 1/8*": [51, 53, 91, 124, 136, 181, 216, 231, 233, 239, 270, 295, 320, 348, 414, 424, 425, 467, 494, 595, 626], "ζ = 1/4": [87, 104, 124, 129, 147, 179, 226, 226, 230, 263, 264, 272, 340, 376, 388, 428, 436, 460, 493, 535, 642], "ζ = 3/8*": [91, 135, 139, 148, 152, 179, 190, 216, 239, 251, 254, 255, 344, 348, 412, 414, 425, 464, 484, 498, 658], "ζ = 1/2": [63, 146, 146, 155, 162, 173, 173, 199, 231, 231, 245, 262, 349, 353, 397, 422, 424, 425, 478, 515, 665]}, "(0, 0, ζ)": {"ζ = 0": [0, 0, 0, 128, 128, 192, 206, 206, 240, 258, 258, 305, 305, 320, 423, 427, 427, 473, 493, 617, 617], "ζ = 1/4*": [22, 22, 45, 126, 126, 190, 206, 206, 241, 255, 255, 308, 308, 322, 421, 427, 427, 460, 501, 617, 617], "ζ = 1/2": [44, 44, 86, 120, 120, 181, 206, 206, 245, 250, 250, 313, 313, 326, 413, 427, 427, 434, 510, 617, 617], "ζ = 3/4*": [63, 63, 110, 110, 121, 167, 205, 205, 247, 247, 253, 318, 318, 329, 391, 416, 426, 426, 515, 617, 617], "ζ = 1": [73, 73, 102, 102, 145, 149, 205, 205, 246, 246, 259, 320, 320, 330, 375, 411, 426, 426, 516, 616, 616]}}, "density_of_states": {"bin_width_cm-1": 40, "percent_of_modes": [0, 1, 8, 15, 5, 13, 10, 4, 6, 7, 11, 5, 6, 1, 2, 4, 1]}, "mean_frequency_cm-1": 302, "mean_frequency_by_element_cm-1": {"Sr": 141, "Al": 356, "O": 369}, "debye_temperature_of_the_mean_frequency_K": 580, "widest_gap_cm-1": 0, "zero_point_energy_meV_per_atom": 56.2, "vibrational_free_energy_meV_per_atom": {"50 K": 56, "100 K": 55, "200 K": 45, "298 K": 26, "600 K": -68, "1000 K": -250}, "vibrational_entropy_J_per_K_mol_atoms": {"50 K": 1.1, "100 K": 5.0, "200 K": 14.0, "298 K": 21.6, "600 K": 37.2, "1000 K": 49.5}, "isochoric_heat_capacity_J_per_K_mol_atoms": {"50 K": 3.0, "100 K": 9.0, "200 K": 16.9, "298 K": 20.5, "600 K": 23.7, "1000 K": 24.5}, "isochoric_specific_heat_at_298_K_J_per_g_K": 0.539, "mean_on_site_force_constant_N_per_m": {"Sr": 113, "Al": 219, "O": 146}, "rms_displacement_along_one_axis_at_298_K_Å": {"Sr": 0.075, "Al": 0.066, "O": 0.083}, "rms_displacement_along_one_axis_at_0_K_Å": {"Sr": 0.039, "Al": 0.045, "O": 0.058}, "rms_displacement_by_axis_at_298_K_Å": {"Sr": {"c": 0.068, "perpendicular to c": 0.078}, "Al": {"c": 0.072, "perpendicular to c": 0.062}, "O": {"c": 0.08, "perpendicular to c": 0.085}}}, "structure": {"cell": {"a": 3.804, "c": 12.439}, "sites": [["Sr", "4e", 0, 0, 0.3574], ["Al", "2a", 0, 0, 0], ["O", "4c", 0, 0.5, 0], ["O", "4e", 0, 0, 0.1548]], "relaxed_in": "r²SCAN", "starting_structure": "a calculated one from the Alexandria database"}, "ground_state": {"method": "r²SCAN", "program": "dft", "energy_above_hull_meV_per_atom": 60, "magnetic_order": "ferromagnetic"}, "notes_on_the_results": {"notes": ["The zone's boundary is listed only where a wave doubles the cell. The softest mode there has 52% of its kinetic energy on O and 47% on Sr, and moves the atoms mostly perpendicular to c. O moves furthest.", "The spectrum has no gap wider than 6 cm⁻¹.", "It's calculated as a metal, without LO–TO splitting, so if the real crystal has a gap, the top of each band of modes may be too low.", "The forces are those of its calculated ferromagnetic order at 0 K.", "The remaining notes are on the crystal's structure and ground state.", "The crystal's carriers and moments are those of holes in its anions' p bands. A functional without exact exchange spreads such holes too far, and so can a hybrid on the same symmetric structure. A real crystal would probably trap them, on single anions or in bonds between two, and not be a magnetic metal."]}, "run_times": {"this_property": ["r²SCAN single point (7 atoms, 1,024 k-points, spin-polarised): 37 s on 4 vCPUs (Intel Xeon).", "r²SCAN single point, 48 runs (spin-polarised): from 16 s (7 atoms, 1,024 k-points) to 3.0 min (28 atoms, 256 k-points) on 16 vCPUs, summing to 51 min.", "phonopy, phonon spectrum and thermal properties from given force constants (7 atoms): 1 s on 4 vCPUs (Intel Xeon).", "phonopy, phonon density of states from given force constants (7 atoms): 2 s on 4 vCPUs (AMD EPYC).", "phonopy, phonon dispersion from given force constants (7 atoms): 1 s on 4 vCPUs (Intel Xeon).", "Together these used 14 vCPU-hours."]}}